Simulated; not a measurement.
{"formula": "Cr6C2N", "space_group": "P-31m", "property": "magnetic ground state among collinear orders", "method": {"name": "r²SCAN", "program": "dft", "known_error": "On metals of V to Ni other than oxides and halides in our tests, it told rightly whether a magnet has a net moment or is an antiferromagnet in 82 of 96, made strong magnets' net moments 14% too large on average, and gave moments to 13 of 22 that have no magnetic order. Its competing phases and elements may have used any of our builds. Put on one zero, their energies agreed within 0.13 meV per atom in nine of ten, but about one magnetic run in fifty ended in another state."}, "notes": ["The moments are spins alone, and a site's is that within a sphere whose radius is about 0.4 of its atom's shortest bond.", "Plain r²SCAN's moments in the antiferromagnetic metals that we tested were about right where the measured ones are large, but 1 to 2 μB too high where those are about 2 μB or less. Plain r²SCAN also gives moments, small or large, to many metals that have no magnetic order.", "r²SCAN puts the magnetic metals Cr, Fe and Co too low in energy beside many of their compounds, so this crystal's energy above the hull may be too high."], "caution": "Some of these results are doubtful; see the notes after them.", "values": {"magnetic_order": "antiferromagnetic", "kind_of_order_is_decided_in_this_method": true, "net_moment_μB_per_formula_unit": 0.0, "site_moments_μB": {"Cr": [1.67, -1.67, 1.61, -1.61], "C": [0.12, -0.12], "N": [0.1, -0.1]}, "list_of_orders": [{"order": "the ground state's order (spins opposed in 2/3 of the Cr–Cr pairs at 2.71 Å, 2/3 at 2.73 Å, 2/3 at 2.78 Å and none at 3.95 Å)", "energy_meV_per_magnetic_atom": -144}, {"order": "spins opposed in all of the Cr–Cr pairs at 2.71 Å, 1/3 at 2.73 Å, all at 2.78 Å and all at 3.95 Å", "energy_meV_per_magnetic_atom": -123}, {"order": "spins opposed in 1/3 of the Cr–Cr pairs at 2.71 Å, all at 2.73 Å, 2/3 at 2.78 Å and all at 3.95 Å", "energy_meV_per_magnetic_atom": -95}, {"order": "spins opposed in all of the Cr–Cr pairs at 2.71 Å, all at 2.73 Å, none at 2.78 Å and all at 3.95 Å", "energy_meV_per_magnetic_atom": -93}, {"order": "parallel spins (0.8 μB on Cr)", "energy_meV_per_magnetic_atom": 0}]}, "structure": {"cell": {"a": 4.893, "c": 4.455}, "sites": [["Cr", "6k", 0.3358, 0, 0.2548], ["C", "2c", "1/3", "2/3", 0], ["N", "1b", 0, 0, 0.5]], "relaxed_in": "r²SCAN", "starting_structure": "a calculated one, made by putting other elements into a structure from the Materials Project or the Crystallography Open Database and relaxing it with the learned potential PET-OMat"}, "ground_state": {"method": "r²SCAN", "program": "dft", "energy_above_hull_meV_per_atom": 76}, "notes_on_the_results": {"notes": ["By their coarse meshes of k-points, the list's energies can be several meV off.", "Spins are opposed in 2/3 of the Cr–Cr pairs at 2.71 Å and in 2/3 at 2.73 Å. The spins form alternating (100) layers, 1.4 Å apart. The pairs that N bridges at over 140° are Cr–N–Cr at 3.95 Å (180°), all parallel.", "This is the lowest state found from 29 collinear starts. The list's distances and energies, per Cr, are from rougher runs with fewer k-points, on one structure close to the final one. With the two compared states relaxed and with the full k-points, this state lies 107 meV per Cr below parallel spins. The list leaves out further states, from −63 up.", "In its magnetic order, a distortion strains the crystal by up to 1.1% and shifts atoms by up to 0.09 Å, which is averaged out in the structure that is given."]}}